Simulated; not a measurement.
{"formula": "Hf3Pd4As4", "space_group": "Pm", "property": "plasma frequency and Fermi velocity", "method": {"name": "r²SCAN", "program": "The DFT code and BoltzTraP2 26.3.1", "known_error": "In our tests on 28 metals, its plasma frequencies missed the measured ones by 13% in the median and were mostly too high, most of all in the magnets Fe and FeSn, at 1.7 and 2.6 times the measured."}, "notes": ["BoltzTraP2 interpolated the bands from 2040 irreducible k-points. The sums over the Fermi surface are at 300 K, without spin–orbit coupling. The plasma frequency is Drude's, unscreened. All electrons are taken to have one mean free path λ, which isn't calculated. Correlations that make electrons heavier are left out."], "caution": "Some of these results are doubtful; see the notes after them.", "values": {"plasma_frequency_eV": 0.92, "rms_fermi_velocity_1e5_m_per_s": 2.69, "resistivity_times_mean_free_path_1e-16_ohm_m2": 171, "lowest_plasma_frequency_eV": 0.66, "highest_plasma_frequency_eV": 1.1, "resistivity_times_mean_free_path_along_best_axis_1e-16_ohm_m2": 106, "resistivity_times_mean_free_path_along_worst_axis_1e-16_ohm_m2": 358}, "structure": {"cell": {"a": 6.593, "b": 3.894, "c": 7.689, "beta": 90.56}, "sites": [["Hf", "1a", 0, 0, 0], ["Hf", "1a", 0.4949, 0, 0.1302], ["Hf", "1b", 0.5782, 0.5, 0.5094], ["Pd", "1a", 0.4103, 0, 0.7562], ["Pd", "1a", 0.8945, 0, 0.3808], ["Pd", "1b", 0.1898, 0.5, 0.2571], ["Pd", "1b", 0.6767, 0.5, 0.8796], ["As", "1a", 0.2965, 0, 0.445], ["As", "1a", 0.818, 0, 0.6942], ["As", "1b", 0.27, 0.5, 0.9343], ["As", "1b", 0.7831, 0.5, 0.1934]], "relaxed_in": "r²SCAN", "starting_structure": "a calculated one from the Open Quantum Materials Database"}, "ground_state": {"method": "r²SCAN", "program": "dft", "energy_above_hull_meV_per_atom": 0, "magnetic_order": "none"}, "notes_on_the_results": {"notes": ["The plasma frequency is 1.10 eV along b, 0.95 at 14° from [101] and 0.66 at 5° from [10−1], with a root mean square of 0.92. On their own k-mesh, these sums have 0.080 states per eV and atom at the Fermi level.", "The resistivity times λ is 106 × 10⁻¹⁶ Ω m² along b, 188 at 15° from [101] and 358 at 6° from [10−1], with a harmonic mean of 171.", "In this method it has few carriers, whose number rests on a slight overlap of the bands, so these figures are only rough."]}, "run_times": {"this_property": ["r²SCAN single point with band energies, 8 runs (11 atoms, 216 k-points): from 24 s (bands at 105 k-points) to 81 s (bands at 1,020 k-points) on 16 vCPUs (AMD EPYC), summing to 6.8 min.", "BoltzTraP2, band interpolation and Boltzmann transport, 4 runs (11 atoms, 4 bands): from 2 s (105 irreducible k-points) to 16 s (2,040 irreducible k-points) on 4 vCPUs (Intel Xeon), summing to 23 s.", "Together these used 1.8 vCPU-hours."]}}